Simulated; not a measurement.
{"series": "adsorption of a growth species, as the crystal changes (reaction: P₂(g) → P₂*; face: (001)-2×2; cover: H)", "what_changes": "the crystal", "about": "These values are gathered from the members' own records, and the series may have further members that aren't given here. A pair of members is compared in the methods that have both. The methods disagree on it if two put it in opposite orders, each by more than any stated margin, and it's otherwise too close to tell if one is within that margin. Signs are counted likewise. A percentage is null where the mean size is within the margin. Agreement between methods doesn't show that they're right.", "quantities": [{"quantity": "the adsorption energy, in eV", "methods_and_checks": ["Plane-wave PAW DFT on slabs in VASP 6.6.1, with no zero-point terms. A learned potential proposed the structures, r²SCAN+rVV10 converged them, and any other method is a single point on those. This sort of step hasn't been checked against measurements. Where 17 of our saddles' energies from the gas were set against experiments, mostly for small molecules on silicon and metals, r²SCAN+rVV10 was off by 0.38 eV on average (70% of their mean size), and too low in 16. On the same structures the error was 0.30 eV (55%) in rev-vdW-DF2, 0.28 eV (51%) in RPBE. These checks, and any counts of repeated searches, are from calculations in our DFT code, another code. On our DFT code's structures for 81 cases, VASP's barriers and energies differed from that code's by a mean 0.016 eV in r²SCAN+rVV10 (1.4% of their mean size), by 0.009 eV or less in HSE06-D3(BJ) and RPBE (under 1%), and by 0.031 eV in rev-vdW-DF2 (3%). In the 38 quickest of 64 cases that were repeated whole, r²SCAN+rVV10's values differed by a median 0.013 eV (1%). But three of those searches ended with another path or site, and had values up to fourfold, or 1.5 eV, apart. RPBE has no dispersion term, so can put a state that dispersion binds, as it does a large adsorbed molecule, far too high. The methods' agreement is therefore also counted without it."], "members": [{"member": "GaP", "note": "Its own record lists a doubt. It opens a bond of the surface's as it binds.", "r²SCAN+rVV10": -2.21, "HSE06-D3(BJ)": -2.48, "rev-vdW-DF2": -2.07, "RPBE": -1.36}, {"member": "InP", "note": "Its own record lists a doubt. It opens a bond of the surface's as it binds.", "r²SCAN+rVV10": -2.01, "HSE06-D3(BJ)": -2.23, "rev-vdW-DF2": -1.89, "RPBE": -1.28}], "agreement": {"margin": 0.03, "all methods but RPBE": {"on_each_member's_sign": {"agree": 2, "disagree": 0}, "on_each_pair's_order": {"agree": 1, "disagree": 0}}, "all methods": {"on_each_member's_sign": {"agree": 2, "disagree": 0}, "on_each_pair's_order": {"agree": 1, "disagree": 0}}, "HSE06-D3(BJ) against r²SCAN+rVV10": {"on_each_member's_sign": {"agree": 2, "disagree": 0}, "on_each_pair's_order": {"agree": 1, "disagree": 0}, "mean_difference": -0.245, "mean_absolute_difference_as_percent_of_the_mean_size": 11.6, "mean_absolute_difference_in_changes_between_members_as_percent_of_their_mean_size": 25.0}, "rev-vdW-DF2 against r²SCAN+rVV10": {"on_each_member's_sign": {"agree": 2, "disagree": 0}, "on_each_pair's_order": {"agree": 1, "disagree": 0}, "mean_difference": 0.13, "mean_absolute_difference_as_percent_of_the_mean_size": 6.2, "mean_absolute_difference_in_changes_between_members_as_percent_of_their_mean_size": 10.0}, "RPBE against r²SCAN+rVV10": {"on_each_member's_sign": {"agree": 2, "disagree": 0}, "on_each_pair's_order": {"agree": 1, "disagree": 0}, "mean_difference": 0.79, "mean_absolute_difference_as_percent_of_the_mean_size": 37.4, "mean_absolute_difference_in_changes_between_members_as_percent_of_their_mean_size": 60.0}}}]}